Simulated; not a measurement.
{"formula": "SrS3", "space_group": "P-42_1m", "property": "point defect", "of": {"defect": "Sr vacancy"}, "method": {"name": "HSE06 supercell at one k-point, with the atoms held where r²SCAN left them after a search in PBEsol, and corrected for its size", "program": "VASP 6.6.1, with our DFT code for the band gap and the permittivities, and pydefect 0.10.1 for the correction", "known_error": "This sort of defect wasn't checked systematically, but donors' levels deeper than 0.1 eV were 0.3 eV from measured ones on average, and anion vacancies' 0.5 eV."}, "notes": ["Charges from +4 to −2 were calculated, in a supercell of 48 atoms whose images lie 9.5 Å apart. There, at one mean-value k-point, away from Γ, VASP relaxed 17 defect structures with PBEsol, and then, with r²SCAN, the best at each charge that the defect held. A relaxation stops, often at its first step in the second functional, once it is predicted to gain under 4 meV more in the first or 8 meV in the second, and that gain is counted. One that runs out of steps may have up to 50 meV left. The size correction (after Kumagai and Oba) uses a static permittivity of 11.3 to 14.2 by axis.", "Each charge's spin was chosen at a k-point that splits degenerate levels, and in PBEsol unless another came close there, so a higher one may be the true one.", "The remaining notes are on the crystal's structure and ground state.", "The gap in r²SCAN is typically 20 to 30% too narrow, by our tests."], "caution": "Some of these results are doubtful; see the notes after them.", "values": {"host_band_gap_eV": 2.59, "stable_charges": [0, -1, -2], "further_charges_may_be_stable": true, "transition_levels": [{"charges": "0/-1", "above_valence_band_eV": 0.46, "below_conduction_band_eV": 2.13}, {"charges": "-1/-2", "above_valence_band_eV": 0.58, "below_conduction_band_eV": 2.01}]}, "structure": {"cell": {"a": 6.752, "c": 3.961}, "sites": [["Sr", "2a", 0, 0, 0], ["S", "2c", 0, 0.5, 0.1936], ["S", "4e", 0.1846, 0.6846, 0.4734]], "relaxed_in": "r²SCAN", "starting_structure": "a calculated one from the Materials Cloud three-dimensional crystals database, as copied in the data set Massive Atomic Diversity"}, "ground_state": {"method": "r²SCAN", "program": "our DFT code", "energy_above_hull_meV_per_atom": 40, "magnetic_order": "none"}, "notes_on_the_results": {"notes": ["VASP then ran HSE06 on four of the defect's structures and on the perfect cell, with the atoms held. Those are the states that were stable in r²SCAN or might become so, and the hybrid hasn't tested any other charge. The valence-band top is the perfect cell's highest level, moved by r²SCAN's step from its k-point to the true top, and the gap of 2.6 eV is HSE06's by our DFT code.", "A carrier is widely spread in the hybrid. In so small a cell its exchange with itself and the size correction then make its level too deep, so that isn't settled.", "A charge of +1 isn't counted, since its last carriers are probably the band's own, which only so small a cell holds near the defect.", "As the Fermi level rises through the gap, the defect's charge seems to go from +1 to 0, then −1, then −2. (+1/0) isn't settled, and came out 0.21 eV above the valence-band top and 2.37 eV below the conduction-band bottom. (0/−1) lies 0.46 eV above the valence-band top and 2.13 eV below the conduction-band bottom. (−1/−2) lies 0.58 eV above the valence-band top and 2.01 eV below the conduction-band bottom.", "Counting from the valence-band top, the study from r²SCAN's energies, in the same gap, has (0/−1) at 0.21 eV; (−1/−2) at 0.86 eV. Not all of that study's levels are settled.", "At a charge of 0, with two unpaired electrons, its 12 nearest S (at first 3.10 to 3.46 Å away) move about 0.05 Å outwards. At a charge of −1, with one unpaired electron, its 12 nearest S (at first 3.10 to 3.46 Å away) move about 0.05 Å outwards. At a charge of +1, with three unpaired electrons, its 12 nearest S (at first 3.10 to 3.46 Å away) move by up to 0.1 Å outwards and 0.1 Å inwards. At a charge of −2, its 12 nearest S (at first 3.10 to 3.46 Å away) move about 0.05 Å outwards.", "At a charge of +1 a carrier has a wide orbital, which in so small a cell gains up to 0.12 eV too much by exchange with itself, so it may be bound that much less.", "The study in r²SCAN has these doubts, which the hybrid hasn't tested. Two or more of the vacancy's holes can bond the anions around it in many ways, and the search began from few of those. In our tests on cations' vacancies a wider one lowered some states by over 1 eV, and changed the stable charges of 25 of 38, mostly by adding a positive one low in the gap. So at the charges that hold that many holes the energy may be too high, and a stable charge or a level may be missing or wrong.", "The charge −1 is stable by only 0.06 eV, which is within this method's error, so it may not be stable at all. HSE06 often makes so wide a gap too narrow, by a few tenths of an eV or, in the widest, by over 2 eV, so levels may lie further from one edge or both than is given, and one just inside the true gap may be missed.", "The remaining notes are on the crystal's structure and ground state.", "Another structure of this formula, one from the Materials Project in space group Aea2, lies 7 meV per atom below the crystal."]}, "run_times": {"this_property": ["Our DFT code, r²SCAN single point (8 atoms, 48 k-points): 5 s on 4 vCPUs (AMD EPYC).", "Our DFT code, HSE06 single point with band energies (8 atoms, 54 k-points, bands at 3 k-points): 29 s on 16 vCPUs (AMD EPYC).", "Our DFT code, r²SCAN single point with band energies (8 atoms, 108 k-points, bands at 4 k-points): 8 s on 4 vCPUs (AMD EPYC).", "Our DFT code, r²SCAN DFPT Γ-point phonons, permittivity and Born charges with their ground state (8 atoms, 80 k-points, further k-points of its own for the field's response): 18 s on 16 vCPUs (AMD EPYC).", "pydefect, finite-size charge corrections, 21 runs: 2 to 3 s each on 4 vCPUs, summing to 51 s.", "Its runs, timed or not, include those on the perfect crystal, and the semilocal search for the defect's structures."]}}